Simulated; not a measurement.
{"formula": "Zr2VB6", "space_group": "P6/mmm", "property": "relaxed structure and formation energy", "method": {"name": "r²SCAN", "program": "dft", "known_error": "On magnetic metals in our tests, it missed measured formation enthalpies by 0.08 eV per atom and volumes by 2% on average. Its competing phases and elements may have used any of our builds. Put on one zero, their energies agreed within 0.13 meV per atom in nine of ten, but about one magnetic run in fifty ended in another state."}, "notes": ["A learned potential took the relaxation's first steps, and DFT finished it. No distortion of lower symmetry was looked for, except any that an order of spins or orbitals brings, so the crystal may be unstable against one.", "The hull is built from a list of measured and predicted phases of these elements, in the same method. Most of those were relaxed by a learned potential and then loosely by DFT, which in a few left the potential's cell as it was.", "In our tests the cohesive energies of 22 transition metals missed by 0.4 eV per atom on average, and a compound carries its elements' errors in proportion.", "The states at the Fermi level are averaged over about 0.1 eV.", "The formation energy is relative to ω-Zr (lower in r²SCAN than its usual form), bcc V and α-rhombohedral B.", "Our list of phases has no other structure of this formula, so none was compared.", "r²SCAN can give a metal moments that are too large, or that the real one lacks, and can choose the wrong order."], "structure": {"cell": {"a": 5.369, "c": 3.457}, "sites": [["Zr", "2c", "1/3", "2/3", 0], ["V", "1a", 0, 0, 0], ["B", "6k", 0.3262, 0, 0.5]], "relaxed_in": "r²SCAN", "before_relaxation": {"source": "a guess, made by putting other elements into a known structure and scaling its cell", "space_group": "P6/mmm", "cell": {"a": 5.367, "c": 3.394}, "sites": [["Zr", "2c", "1/3", "2/3", 0], ["V", "1a", 0, 0, 0], ["B", "6k", 0.3292, 0, 0.5]]}}, "values": {"formation_energy_eV_per_atom": -0.896, "energy_above_hull_meV_per_atom": 71, "cohesive_energy_eV_per_atom": 6.81, "band_gap_eV": 0.0, "states_at_fermi_level_per_eV_per_atom": 0.22, "unenhanced_sommerfeld_coefficient_mJ_per_K2_per_mol_of_atoms": 0.51, "density_g_per_cm3": 5.74, "volume_Å3_per_atom": 9.59, "magnetic_order": "antiferromagnetic", "kind_of_order_is_decided_in_this_method": true, "net_moment_μB_per_formula_unit": 0.0, "dimensions_of_bonding": 3, "is_polar": false, "nearest_neighbours_Å": {"B–B": 1.75, "V–B": 2.46, "Zr–B": 2.5}, "neighbours": {"Zr": "12 B at 2.50 Å, 5 Zr (3 at 3.10 and 2 at 3.46 Å) and 3 V at 3.10 Å", "V": "12 B at 2.46 Å and 6 Zr at 3.10 Å", "B": "3 B (2 at 1.75 and 1 at 1.87 Å), 2 V at 2.46 Å and 4 Zr at 2.50 Å"}, "shortest_distances_of_other_pairs_Å": {"V–V": 3.46}, "lowest_mixture_of_other_formulas": [{"formula": "ZrB2", "space_group": "P6/mmm", "share_of_atoms": 0.667, "formation_energy_eV_per_atom": -1.063, "structure_is_from": "the Materials Project"}, {"formula": "VB2", "space_group": "P6/mmm", "share_of_atoms": 0.333, "formation_energy_eV_per_atom": -0.774, "structure_is_from": "the Materials Project"}], "energy_above_that_mixture_meV_per_atom": 71}, "notes_on_the_results": {"notes": ["Its electrons could fill whole bands, but these overlap the next by at least 0.78 eV."]}, "run_times": {"relaxation_and_ground_state": ["The learned potential PET-OMat, first guess at the structure, which DFT may not use (9 atoms): 7 s on 4 vCPUs (AMD EPYC).", "r²SCAN single point, 8 runs: from 7 s (9 atoms, 490 k-points, light settings) to 20 s (9 atoms, 1,134 k-points, spin-polarised) on 4 vCPUs (AMD EPYC), summing to 85 s.", "r²SCAN single point, 9 runs (spin-polarised): from 9 s (9 atoms, 2,016 k-points) to 53 s (36 atoms, 504 k-points) on 16 vCPUs (AMD EPYC), summing to 3.0 min.", "r²SCAN relaxation, 4 runs (spin-polarised): from 10 s (9 atoms, 539 k-points, 6 steps) to 81 s (36 atoms, 504 k-points, 4 steps) on 16 vCPUs (AMD EPYC), summing to 2.3 min.", "r²SCAN single point with band energies (36 atoms, 504 k-points, bands at 140 k-points, spin-polarised): 92 s on 16 vCPUs (AMD EPYC).", "Together these used 1.9 vCPU-hours."]}}